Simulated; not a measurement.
{"property": "core-level binding energies and their shifts (XPS)", "molecule": "SiMe3(OH)", "molecule_name": "hydroxytrimethylsilane", "structure_from": "One conformer of a single free molecule, which r²SCAN+rVV10 in our DFT code relaxed from the learned potential OrbMol's. Some such vapours are largely dimers, and some of these compounds may never have been made.", "series": ["Core levels of trimethylsilyl compounds, Me3SiX, as free molecules, changing the group X"], "definition": "A binding energy is the energy that takes one electron out of that atom's core shell, with the other electrons relaxed and the nuclei held, as in the main line of an X-ray photoelectron spectrum (XPS). It counts from the vacuum level. A shift is this line less the other, so that a positive one is a higher binding energy. Its initial-state part is the change in the depth of the shell's Kohn–Sham level without a hole, and its final-state part is the rest, which is negative where the hole is better screened. Satellites, multiplets and vibrations are left out.", "method": "Plane-wave PAW DFT in VASP 6.6.1, in r²SCAN, HSE06, RPBE and PBEsol, all on that one structure, with a cutoff of 450 eV, real-space projectors, Gaussian smearing of 0.05 eV and a cube 15 Å wide, with the Coulomb kernel cut off. The PAW files are Si_GW, C, H and O. Each energy is the difference of two self-consistent total energies, with and without the hole (ΔSCF). The hole is spherical and has no spin, and the rest of the core is frozen. The runs have no spin. The electron leaves the molecule. With a hole the bands' fillings are held, with few or no empty bands, so VASP's warnings of too few bands and of their order are expected. The energy is minimised until a step gains under 3 meV, or for at most 40 steps (twice, if those still gain over 30), in PBEsol from the ground state's orbitals, and then in each other functional from the last one's. That aims at the state which grows out of the ground state, though where the hole pulls an empty level down, electrons can drift into it. Charges are Bader's, from critic2, and count the hole's own. They're only a rough guide to a shift, since a hole makes its atom's basin swell, and the border between two atoms of one element moves easily.", "scale": "The calculation gives only differences, so each functional is made to match one measured line of each element, which no shift depends on: Si 2p3/2 at 107.1 eV in SiH4 gas (our estimate from the 107.3 eV that Ozaki et al., 2016 give for Si 2p, which we take for the doublet's centre); C 1s at 290.84 eV in CH4 gas (as given by Wang and Chong, 2025); O 1s at 539.9 eV in H2O gas (as given by Ozaki et al., 2016).", "known_errors": "Our lab check was on free molecules. r²SCAN missed 90 measured shifts between two gases or two atoms of one by 0.14 eV on average, or 7% of their mean size (HSE06 by 0.16 eV, RPBE by 0.21 eV and PBEsol by 0.17 eV), and by 0.8 at most, and had the right sign in 86 of the 86 of 0.2 eV or more. That met our own marks. On the molecules by which we chose the PAW files, r²SCAN's shifts differed on average from those of all-electron PySCF, whose whole core relaxes, by 0.18 eV for Si (7%; 6 molecules; 0.11 eV in the final-state part alone), 0.05 eV for C (1%; 10 molecules; 0.03 eV in the final-state part alone) and 0.03 eV for O (2%; 8 molecules; 0.05 eV in the final-state part alone). A line also depends on its structure: bonds 0.02 Å shorter moved one molecule's Hf 4f by 0.22 eV.", "second_code": "PySCF repeated the shifts on the same structures, also with a spherical hole that has no spin, but always in the line's own shell, and with the whole core relaxed. Its r²SCAN has all electrons, scalar relativity (X2C), and Dyall's triple-zeta basis, with its core functions on the hole's atom. That missed 84 of our check's measured shifts by 0.14 eV on average, or 7%, where VASP's r²SCAN missed them by 0.13. Its CCSD(T) correlates the valence of a Hartree–Fock state, in which our own script holds the hole as a fixed potential. It has no relativity, and def2-TZVP, which is uncontracted on the hole's atom. That missed 59 of our check's measured shifts by 0.07 eV on average, or 3%, where VASP's r²SCAN missed them by 0.10.", "lines": [{"line": "Si 2p3/2", "atom": "Si1", "which_is": "Si bonded to O and 3 C", "atoms_like_it_with_itself": 1, "bond_lengths_ang": {"O": [1.66], "C": [1.86, 1.87, 1.87]}, "binding_energy_eV": {"r²SCAN": 106.47, "HSE06": 106.5, "RPBE": 106.39, "PBEsol": 106.46}, "shifts": [{"from": "free SiH4's Si bonded to 4 H", "eV": {"r²SCAN": -0.63, "HSE06": -0.6, "RPBE": -0.71, "PBEsol": -0.64}, "initial-state_part_in_r²SCAN_eV": -0.29, "final-state_part_in_r²SCAN_eV": -0.34}], "that_shift_in_PySCF": {"eV": {"r²SCAN": -0.75, "CCSD(T)": -0.63}}, "in_r²SCAN": {"bader_charge_without_and_with_the_hole_e": [2.92, 2.19]}}, {"line": "C 1s", "atom": "C2", "which_is": "C bonded to 3 H and Si", "atoms_like_it_with_itself": 3, "bond_lengths_ang": {"H": [1.09, 1.09, 1.09], "Si": [1.87]}, "binding_energy_eV": {"r²SCAN": 289.89, "HSE06": 289.91, "RPBE": 289.86, "PBEsol": 289.94}, "shifts": [{"from": "free CH4's C bonded to 4 H", "eV": {"r²SCAN": -0.96, "HSE06": -0.93, "RPBE": -0.98, "PBEsol": -0.9}, "initial-state_part_in_r²SCAN_eV": -0.17, "final-state_part_in_r²SCAN_eV": -0.79}], "that_shift_in_PySCF": {"eV": {"r²SCAN": -0.97, "CCSD(T)": -0.96}}, "in_r²SCAN": {"bader_charge_without_and_with_the_hole_e": [-0.76, -1.4], "range_of_the_like_atoms'_initial-state_shifts_from_this_one_eV": [-0.08, 0.0]}}, {"line": "O 1s", "atom": "O3", "which_is": "O bonded to H and Si", "atoms_like_it_with_itself": 1, "bond_lengths_ang": {"H": [0.96], "Si": [1.66]}, "binding_energy_eV": {"r²SCAN": 538.13, "HSE06": 538.09, "RPBE": 538.03, "PBEsol": 538.14}, "shifts": [{"from": "free H2O's O bonded to 2 H", "eV": {"r²SCAN": -1.77, "HSE06": -1.81, "RPBE": -1.87, "PBEsol": -1.76}, "initial-state_part_in_r²SCAN_eV": -0.51, "final-state_part_in_r²SCAN_eV": -1.26}], "that_shift_in_PySCF": {"eV": {"r²SCAN": -1.77, "CCSD(T)": -1.63}}, "in_r²SCAN": {"bader_charge_without_and_with_the_hole_e": [-1.46, -0.84]}}], "agreement_of_the_functionals": {"shifts_whose_sign_they_agree_on": 3, "shifts_whose_sign_they_disagree_on": 0, "their_mean_span": "0.10 eV, or 9% of the shifts' mean size"}, "structure": {"about": "In Å. The atoms with lines are numbered.", "atoms": ["Si1 0.00 0.00 0.00", "C2 0.58 -1.57 0.82", "O3 0.35 -0.03 -1.62", "C -1.85 0.15 0.08", "H -2.20 0.18 1.12", "H -2.33 -0.70 -0.41", "H -2.19 1.06 -0.41", "C 0.83 1.46 0.81", "H 1.92 1.40 0.74", "H 0.58 1.52 1.88", "H 0.52 2.40 0.35", "H 0.32 -1.58 1.88", "H 0.12 -2.45 0.36", "H 1.66 -1.69 0.75", "H 1.27 -0.10 -1.88"]}, "run_times": ["a molecule's ground state and core hole in PySCF, in r²SCAN, 3 runs (15 atoms): 116 to 142 s each on 16 vCPUs (AMD EPYC, Intel Xeon).", "a molecule's ground state and core hole in PySCF, in CCSD(T), 3 runs (15 atoms): 509 to 855 s each on 16 vCPUs (AMD EPYC, Intel Xeon)."]}